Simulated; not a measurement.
{"step": "Al(C2H5)2* + TiBr4* → Al(C2H5)2Br* + TiBr3*", "face": "Al₃Ti(110)", "about": "Part of a network of reactions for the thermal atomic layer deposition of Al3Ti on itself. The slab was cut from the crystal at rev-vdW-DF2's lattice (a = 3.833, c = 8.610 Å), and is 8.1 Å thick, with its lowest 57% of atoms held and Al outermost. In rev-vdW-DF2 it had the lowest surface energy of 23 endings of 9 low-index faces that aren't polar, each in its smallest cell, at chemical potentials midway between those of the film's equilibria with its two neighbouring solids. In rev-vdW-DF2's tests of this slab with Cl, CO and an adatom, a finer k-mesh than the energies' moved an energy of adsorption by up to 0.03 eV (1.9%), a wider cell (where the site was the same) by 0.007 eV (0.5%), and more held layers by 0.07 eV (4.5%), where the percentages are of those energies' mean size.", "method": "Plane-wave PAW DFT in our DFT code. rev-vdW-DF2 made the structures and vibrations, from starts that learned potentials proposed, and r²SCAN+rVV10, optB88-vdW and RPBE are single points on those structures. optB88-vdW is close kin to rev-vdW-DF2, so their agreement shows little, and RPBE has no dispersion, so it binds large fragments too weakly. A star marks what is adsorbed. Each fragment is alone in its cell on a clean face, where a film that grows is crowded and rough. Energies are electronic, with no zero-point energy unless they say so. The slab is Al88Ti24, with its lowest 64 atoms held, in a cell of 1.87 nm² by 27.5 Å, with a dipole correction. Its k-mesh is 2×2 shifted for structures and 2×2 shifted for energies, which are extrapolated from a Gaussian smearing of 0.2 eV. Each energy had a search for lower electronic states. rev-vdW-DF2's also tested for a magnet, and the other methods have spin only where it found one. Wavenumbers are with the slab held still, so by the reduced mass the stretch of a bond to one of its atoms is too low, by up to about half where that atom is much the lighter. Reactants and products are each at their lowest found, and apart, from runs that aren't among those timed here. For a metal complex that any cycle doses, a whole silane, H2, O2, O3 and N2O, that is only among the forms in which it lands from the gas. Atoms count as bonded within 1.22 times the sum of their covalent radii plus 0.1 Å, and hollows of different stacking aren't told apart.", "search": "The learned potential PET-MAD began 18 scans and 40 guesses with the bonds half made, and refined the lowest, which it also tried at 24 other places. Another learned potential climbed from 32 copies of the lowest tops. DFT tried 3 of the lowest paths, and a lower one may exist. Moves between sites and conformers are taken to be faster than the step. One calculator jumped between all these structures, which is the likely cause of any warning on its trajectory's energy.", "known_errors": ["Against 15 barriers of small molecules on Ru, Rh, Ir and NiAl, derived from measurements (three are those of functionals that match molecular beams, one of them RPBE), the mean absolute error was 0.41 eV (46% of the mean size) in rev-vdW-DF2, 0.50 (55%) in r²SCAN+rVV10, 0.35 (39%) in optB88-vdW and 0.16 (18%) in RPBE. On average rev-vdW-DF2 put the 7 from the gas 0.56 eV (77%) too low, the 5 splittings on the surface 0.29 eV (31%) too low and the 3 recombinations 0.28 eV (22%) too high. In rev-vdW-DF2, 29 differences between them of over 0.2 eV (0.87 on average) were 58% off, and 86% had the right sign. So rev-vdW-DF2 missed our pass mark (0.2 eV and 25%, with differences under 50% off and 85% right in sign). RPBE met it. Trends between faces are barely tested. No measured case had a halogen, a precursor or a large ligand, or was on Mo or a silicide.", "In all 26 whole reactions that were checked against tabulated enthalpies (of metal halides, carbonyls and RuO₄), all four methods put the way from the gaseous precursor to the film too far uphill, by a mean 1.6 to 1.9 eV a molecule (47% to 57% of the mean size). Their spread doesn't show this error, and how it's shared among the steps is unknown.", "A random 162 steps were searched again on PET-MAD alone, about three times as hard and from another seed. In rev-vdW-DF2 its top was over 0.1 eV lower (about 14% of a typical barrier) in 24, and that much higher in 11. Only 10 of the lower ones were converged saddles that lead to the products, and those were at most 0.5 eV lower.", "As a test of the program alone, VASP made r²SCAN+rVV10 single points on the same structures for 1099 steps of smaller fragments without spin. Its barriers differed from our DFT code's by a mean 0.004 eV (0.6% of their mean size), and by at most 0.03."], "outcome": "The top is a saddle that was converged on DFT's forces, with a negative curvature along its mode. DFT relaxations from its two sides gave the structures before and after it. Those could stop at 0.05 eV/Å, so either may be a shelf and no true minimum.", "top_above_the_reactants_eV": {"rev-vdW-DF2": 0.35, "r²SCAN+rVV10": 0.36, "optB88-vdW": 0.33, "RPBE": 0.5, "range": "0.17 eV, 44% of their mean size (0.03 eV without RPBE)"}, "rates": {"about": "By transition-state theory, at kT/h over the highest in free energy of the top and the two sides, with no tunnelling, diffusion or count of equivalent paths. Where two fragments meet, a constant is per site, and is to be multiplied by both coverages. The adsorbate's atoms vibrate harmonically on a rigid slab, with imaginary modes and those under 50 cm⁻¹ raised to that, which understates the entropy of what is loosely bound.", "°C": [200, 300, 400], "forward": {"rev-vdW-DF2_zero_point_change_to_the_top_eV": -0.01, "rev-vdW-DF2_prefactor_over_the_top_at_300_°C_per_s": "1.7e+12", "log10_rate_constant_per_s": {"rev-vdW-DF2": [8.6, 9.2, 9.7], "r²SCAN+rVV10": [8.5, 9.2, 9.6], "optB88-vdW": [8.8, 9.4, 9.8], "RPBE": [7.0, 7.9, 8.5], "range": [1.8, 1.5, 1.3], "range_without_RPBE": [0.3, 0.2, 0.2]}}}, "in_rev-vdW-DF2": {"apart": {"Al(C2H5)2*": "Al to 4 Al and 1 Ti", "TiBr4*": "Ti to 4 Al and 1 Ti; Br to 1 Al (×4)", "TiBr3*": "Ti to 4 Al and 1 Ti; Br to 1 Al (×3)"}, "along_the_path": {"before": {"eV_against_the_top_on_the_structures_mesh": -0.32, "parting_Ti16–Br20_Å": 2.58, "forming_Al1–Br20_Å": 3.21, "bonded": "Al to 4 Al and 1 Ti; Ti to 4 Al and 1 Ti; Br to 1 Al (×4)"}, "top": {"eV_against_the_top_on_the_structures_mesh": 0.0, "parting_Ti16–Br20_Å": 3.62, "forming_Al1–Br20_Å": 2.74, "bonded": "Al to 3 Al and 1 Ti; Ti to 4 Al and 1 Ti; Br to 1 Al (×3); Br to 2 Al"}, "after": {"eV_against_the_top_on_the_structures_mesh": -0.11, "parting_Ti16–Br20_Å": 4.8, "forming_Al1–Br20_Å": 2.61, "bonded": "Al to 2 Al and 1 Ti; Ti to 4 Al and 1 Ti; Br to 1 Al (×4)"}}, "at_the_top": {"bonds_to_the_slab_Å": {"Al1–Al(s)": [2.97, 3.09, 3.1], "Al1–Ti(s)": [2.99], "Ti16–Ti(s)": [2.71], "Ti16–Al(s)": [2.91, 2.94, 3.02, 3.06], "Br17–Al(s)": [2.59], "Br18–Al(s)": [2.56], "Br19–Al(s)": [2.56], "Br20–Al(s)": [2.64, 2.97]}, "own_bonds_Å": {"Al1–C2": 2.01, "C2–C5": 1.54, "Al1–C9": 2.02, "C9–C12": 1.54, "Ti16–Br17": 2.52, "Ti16–Br18": 2.56, "Ti16–Br19": 2.58, "Al1–Br20": 2.74}, "bader_charge_e": -1.57, "bader_charges_e": {"Al1": 1.6, "C2": -0.65, "C5": 0.02, "C9": -0.65, "C12": 0.03, "Ti16": 1.12, "Br17": -0.67, "Br18": -0.69, "Br19": -0.68, "Br20": -0.77}, "work_function_eV": {"clean": 4.31, "with_it": 4.55}, "d_band_centre_of_the_bonded_atoms_when_clean_eV": 1.23, "moment_of_the_cell_μB": 0.42, "largest_move_of_a_slab_atom_Å": 0.11, "wavenumbers_cm-1": "37i 33 40 43 56 65 72 80 87 91 95 98 101 104 106 111 121 124 132 141 153 195 199 210 213 264 271 290 493 551 590 611 882 894 921 929 968 971 1148 1151 1201 1214 1354 1364 1374 1390 1426 1443 1445 1450 2853 2872 2904 2910 2924 2936 2943 2975 2983 2996", "structure_Å": "Al1 0.00 0.00 1.73; C2 -0.92 1.40 2.85; H3 -1.77 1.87 2.33; H4 -1.37 0.85 3.69; C5 0.05 2.46 3.38; H6 -0.46 3.19 4.04; H7 0.87 2.01 3.96; H8 0.53 3.05 2.58; C9 1.65 -0.64 2.70; H10 2.13 -1.48 2.16; H11 2.40 0.18 2.67; C12 1.41 -1.03 4.16; H13 0.91 -0.23 4.73; H14 2.35 -1.26 4.69; H15 0.77 -1.92 4.24; Ti16 -5.02 -1.76 1.50; Br17 -4.65 -4.03 2.54; Br18 -4.60 0.50 2.62; Br19 -7.40 -1.74 2.49; Br20 -1.55 -2.15 2.43; Ti(s) -0.18 -0.03 -1.25; Al(s) 2.23 0.84 -0.04; Al(s) 0.09 2.53 -0.04; Al(s) -0.43 -2.59 0.08; Ti(s) -4.97 -1.71 -1.20; Al(s) -7.42 -2.55 0.06; Al(s) -2.54 -0.85 -0.05; Al(s) -4.70 0.89 0.09; Al(s) -5.23 -4.29 0.03"}}, "notes": ["Al(C2H5)2Br* has no energy, as it relaxed to Al(C2H5)Br* + C2H5*.", "Whatever has over nine atoms other than H is in a wider cell than the rest. Each energy is taken against its own cell's clean slab."], "doubts": ["Some of these results are doubtful; see the notes after them."], "notes_on_the_results": {"doubts": ["TiBr4* has a moment in r²SCAN+rVV10 that differs from rev-vdW-DF2's by over 2 μB, so that energy may include the slab's own magnetism.", "TiBr4* had the program's warning on its electronic state: unconfirmed state.", "TiBr3* has a moment in r²SCAN+rVV10 that differs from rev-vdW-DF2's by over 2 μB, so that energy may include the slab's own magnetism.", "TiBr3* had the program's warning on its electronic state: unconfirmed state.", "The top has a moment in r²SCAN+rVV10 that differs from rev-vdW-DF2's by over 2 μB, so that energy may include the slab's own magnetism."]}, "run_times": ["a search for a fragment's poses with the learned potential PET-MAD (127 atoms): 1,455 s on 16 vCPUs (Intel Xeon).", "a search for a step's saddles with the learned potential PET-MAD (132 atoms): 3,178 s on 16 vCPUs (Intel Xeon).", "rev-vdW-DF2 search for a saddle and its ends in our DFT code, with the learned potential PET-MAD choosing the steps, 2 runs (132 atoms): 921 to 3,654 s each on 16 vCPUs (Intel Xeon).", "rev-vdW-DF2 relaxation of a slab in our DFT code (112 atoms): 39 s on 16 vCPUs (AMD EPYC).", "rev-vdW-DF2 single point on a slab in our DFT code, with a search for lower electronic states, 3 runs (112 to 132 atoms): 21 to 201 s each on 16 vCPUs (AMD EPYC).", "r²SCAN+rVV10 single point on a slab in our DFT code, with a search for lower electronic states, 2 runs (112 to 132 atoms): 121 to 967 s each on 16 vCPUs (AMD EPYC).", "optB88-vdW single point on a slab in our DFT code, with a search for lower electronic states, 2 runs (112 to 132 atoms): 41 to 186 s each on 16 vCPUs (AMD EPYC).", "RPBE single point on a slab in our DFT code, with a search for lower electronic states, 2 runs (112 to 132 atoms): 27 to 144 s each on 16 vCPUs (AMD EPYC).", "searches for saddles and their ends with a learned potential, and not DFT (132 atoms): 29 s on one shared H100.", "rev-vdW-DF2 force constants of an adsorbate by finite differences in our DFT code, 4 runs (132 atoms): 1,024 to 1,833 s each on 16 vCPUs (AMD EPYC, Intel Xeon)."]}